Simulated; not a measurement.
{"formula": "Rb3NaZn2F8", "space_group": "P-3m1", "property": "refractive index and optical absorption", "method": {"name": "r²SCAN by independent particles, moved to HSE06's gap, without excitons, local fields, phonons or spin–orbit coupling", "program": "dft", "known_error": "In our tests on 54 crystals with direct gaps over 1.2 eV, it missed the refractive index measured below the gap by 3% on average, while Abbe numbers were about a quarter too high, and absorption near the edge was often only half the measured."}, "notes": ["The onsets rest on HSE06's gap, which is too narrow in such halides, and leave out excitons, which lower a real edge and so take back part of that error. In our tests on five, that gap lay from 1.5 eV under the measured edge of absorption to 0.3 above it.", "The remaining notes are on the crystal's structure and ground state.", "The gap of a halide in r²SCAN is typically 25 to 35% too narrow, by our tests."], "structure": {"cell": {"a": 5.986, "c": 7.81}, "sites": [["Rb", "1a", 0, 0, 0], ["Rb", "2d", "1/3", "2/3", 0.3649], ["Na", "1b", 0, 0, 0.5], ["Zn", "2d", "1/3", "2/3", 0.7925], ["F", "2d", "1/3", "2/3", 0.029], ["F", "6i", 0.1689, 0.8311, 0.6824]], "relaxed_in": "r²SCAN", "starting_structure": "a calculated one from the Alexandria database"}, "values": {"refractive_index_at_long_wavelengths": 1.42, "electronic_permittivity": 2.01, "refractive_index_at_589_nm": 1.42, "refractive_index_at_589_nm_by_polarisation": {"across c": 1.42, "along c": 1.43}, "birefringence_at_long_wavelengths": 0.016, "birefringence_at_589_nm": 0.017, "abbe_number": 92, "onset_of_direct_absorption_at_1_per_μm_eV": 7.19, "onset_above_band_gap_eV": 0.03, "onset_of_direct_absorption_at_10_per_μm_eV": 8.65, "direct_absorption_at_589_nm_per_μm": 0, "efficiency_of_an_ideal_solar_cell_0.5_μm_thick_by_direct_absorption_percent": 0.0}, "ground_state": {"method": "r²SCAN", "program": "dft", "energy_above_hull_meV_per_atom": 61, "magnetic_order": "none"}, "notes_on_the_results": {"notes": ["Every transition is moved up by 1.58 eV, which makes the least direct gap 7.16 eV, as in HSE06. That is also its band gap.", "The transition across r²SCAN's least direct gap, at Γ, is allowed: its Kane energy 2|p|²/m is 1.60 eV, as a mean over polarisations (2.4 across c and 0.00 along c). That is summed over the 2 transitions within about 0.03 eV of the lowest. Another strong transition lies only 0.11 eV higher, and isn't counted.", "Some polarisation reaches 1 per μm at 7.17 eV, and at 7.28 eV all of them do, a spread of 0.10 eV. By axis, it is first reached at 7.17 eV across c and 7.28 eV along c.", "Up to 14 eV, the mean ε₂, smoothed by 0.1 eV, has peaks of 0.98 at 9.4 eV and 2.2 at 12.9 eV."]}, "run_times": {"this_property": ["HSE06 single point with band energies (14 atoms, 36 k-points, bands at 3 k-points): 27 s on 16 vCPUs (Intel Xeon).", "r²SCAN single point with independent-particle optics (14 atoms, 100 k-points, 111 bands, k·p interpolation between the k-points): 41 s on 4 vCPUs (Intel Xeon).", "r²SCAN single point with independent-particle optics (14 atoms, 100 k-points, 1 k-point for the optics, 33 empty bands): 17 s on 4 vCPUs (Intel Xeon).", "Together these used 11 vCPU-minutes."]}}